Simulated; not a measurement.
{"formula": "Hf4Fe2AsP", "space_group": "Pm", "property": "magnetic ordering temperature, exchange couplings and magnons", "method": {"name": "r²SCAN linear response, with a classical Monte Carlo", "program": "The DFT code and UppASD 6.0.2"}, "notes": ["The spins are turned slightly, with all the electrons free to relax, and the energy is mapped on E = −Σ J e·e over pairs of unit vectors, so a positive J favours parallel spins.", "The model leaves out anisotropy, which can hold a collinear order against a small gain.", "The Curie–Weiss temperature is much rougher than an ordering temperature, and can have the wrong sign where couplings compete.", "A coupling's neighbours are the number of such pairs that an atom of its first site has, on average.", "An element's sites are numbered as they come in the structure.", "The values leave out spin–orbit coupling.", "The remaining notes are on the crystal's structure and ground state.", "r²SCAN puts the magnetic metals Cr, Fe and Co too low in energy beside many of their compounds, so one that has been made can seem unstable, most of all where that element is among its competing phases.", "r²SCAN can give a metal moments that are too large, or that the real one lacks, and can choose the wrong order."], "caution": "Some of these results are doubtful; see the notes after them.", "values": {"curie_temperature_K": null, "mean_field_temperature_K": null, "curie_weiss_temperature_K": 215, "model_keeps_the_order": false, "magnon_bandwidth_meV": null, "mean_spins_with_what_they_induce_μB": {"Fe1": 1.52, "Fe2": 1.55}, "chief_couplings": [{"pair": "Fe1–Fe1", "distance_Å": 3.54, "neighbours": 2, "spins": "parallel", "J_meV": 61.2}, {"pair": "Fe1–Fe1", "distance_Å": 6.38, "neighbours": 4, "spins": "parallel", "J_meV": 5.2}, {"pair": "Fe1–Fe1", "distance_Å": 7.09, "neighbours": 2, "spins": "parallel", "J_meV": -5.0}, {"pair": "Fe2–Fe2", "distance_Å": 3.54, "neighbours": 2, "spins": "parallel", "J_meV": 59.7}, {"pair": "Fe1–Fe2", "distance_Å": 4.3, "neighbours": 2, "spins": "opposed", "J_meV": -22.1}, {"pair": "Fe1–Fe2", "distance_Å": 4.49, "neighbours": 2, "spins": "opposed", "J_meV": -8.1}, {"pair": "Fe1–Fe2", "distance_Å": 4.62, "neighbours": 2, "spins": "opposed", "J_meV": -4.1}]}, "structure": {"cell": {"a": 5.3, "b": 3.545, "c": 7.637, "beta": 108.63}, "sites": [["Hf", "1a", 0, 0, 0], ["Hf", "1a", 0.4858, 0, 0.4987], ["Hf", "1b", 0.0759, 0.5, 0.6552], ["Hf", "1b", 0.5478, 0.5, 0.13], ["Fe", "1a", 0.4104, 0, 0.8529], ["Fe", "1b", 0.1595, 0.5, 0.2826], ["As", "1a", 0.9054, 0, 0.36], ["P", "1b", 0.6486, 0.5, 0.7826]], "relaxed_in": "r²SCAN", "starting_structure": "a calculated one from the Open Quantum Materials Database"}, "ground_state": {"method": "r²SCAN", "program": "dft", "energy_above_hull_meV_per_atom": 123, "magnetic_order": "ferrimagnetic", "kind_of_order_is_decided_in_this_method": false}, "notes_on_the_results": {"notes": ["In this calculation it is a metal. The moments on Hf2 (0.15 μB) and Hf3 (0.13 μB) count as induced, and not as spins. Induced moments are by Hirshfeld's partitioning.", "All of one atom's couplings add up to: Fe1 +179, Fe2 +171 meV. In such a sum each counts as positive where it favours this order. The model fades them out between 12 and 24 Å, and each sum is of the faded ones, though the chief couplings are given whole. In the model, parallel spins lie 59 meV per spin above this order, with the structure held.", "Cooled in UppASD, the model ends in a spiral or canted state, 0.42 meV per spin below this order. That gain is 0.5% of the cooled state's energy. In that state the Fe1–Fe2 pairs at 4.49 Å that are opposed in this order have a mean cosine of +0.57, and the Fe1–Fe2 pairs at 6.90 Å that are opposed in this order have a mean cosine of +0.82.", "In a classical Monte Carlo (UppASD) the cooled state orders at 322 K, against 678 K in mean field. Since that state isn't the collinear order that was calculated, neither of its temperatures is given as a value. Couplings from small turns may not hold so far from the calculated order, so they suggest only that turning some spins would lower it.", "The response is on a k-mesh of 700 points, with a smearing of 0.1 eV.", "A metal's distant couplings converge slowly. In our test on 142 metals of up to 16 atoms, by the force theorem, a k-mesh 1.5 times as fine, with the couplings faded out by 36 Å, changed the mean-field temperature by a median 1%. It changed those stiffnesses and magnon speeds that we would give as values by a median 3%, and one in ten by over 14%, and it reversed the order's stability against small turns in 9 of the metals."]}, "run_times": {"this_property": ["r²SCAN single point (8 atoms, 120 k-points, spin-polarised, light settings): 19 s on 4 vCPUs (Intel Xeon).", "r²SCAN single point with exchange couplings (8 atoms, 700 k-points, spin-polarised): 9.7 min on 16 vCPUs (Intel Xeon).", "UppASD, classical Heisenberg Monte Carlo temperature scan with the model's ground state (2 spins and 866 couplings per cell, supercells of some thousands of spins): 16 min on 2 vCPUs (AMD EPYC).", "Together these used 3.1 vCPU-hours."]}}